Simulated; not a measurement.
{"formula": "BaCaPd2Al4", "space_group": "Amm2", "property": "electric field gradients and quadrupole couplings", "method": {"name": "r²SCAN", "program": "our DFT code", "known_error": "In our tests on 74 crystals, 83 quadrupole couplings of various elements lay typically 10% from the measured ones, and within 25% four times in five, though small ones can be far off."}, "notes": ["The gradients are for atoms at rest. Vzz is the tensor's principal value of largest size. A coupling is the size of eQVzz/h, for the isotope's tabulated quadrupole moment Q (Stone, IAEA, INDC(NDS)-0833, 2021). A site's number counts its element's sites in the structure's order."], "caution": "Some of these results are doubtful; see the notes after them.", "values": {"sites": {"Ba": {"Vzz_1e21_V_per_m2": -8.61, "asymmetry": 0.86, "isotope": "137Ba", "quadrupole_coupling_size_MHz": 49.2, "highest_NQR_line_MHz": 27.4}, "Ca": {"Vzz_1e21_V_per_m2": -3.07, "asymmetry": 0.87, "isotope": "43Ca", "quadrupole_coupling_size_MHz": 3.03, "highest_NQR_line_MHz": 0.597}, "Pd1": {"Vzz_1e21_V_per_m2": 11.9, "asymmetry": 0.11, "isotope": "105Pd", "quadrupole_coupling_size_MHz": 190, "highest_NQR_line_MHz": 56.8}, "Pd2": {"Vzz_1e21_V_per_m2": 7.49, "asymmetry": 0.49, "isotope": "105Pd", "quadrupole_coupling_size_MHz": 120, "highest_NQR_line_MHz": 34.4}, "Al1": {"Vzz_1e21_V_per_m2": 2.3, "asymmetry": 0.16, "Vzz_axis": "at 78° to its shortest bond (to Pd)", "isotope": "27Al", "quadrupole_coupling_size_MHz": 8.17, "highest_NQR_line_MHz": 2.44}, "Al2": {"Vzz_1e21_V_per_m2": 3.16, "asymmetry": 0.18, "Vzz_axis": "at 78° to its shortest bond (to Pd)", "isotope": "27Al", "quadrupole_coupling_size_MHz": 11.2, "highest_NQR_line_MHz": 3.34}}}, "structure": {"cell": {"a": 7.468, "b": 4.253, "c": 11.42}, "sites": [["Ba", "2a", 0, 0, 0], ["Ca", "2b", 0.5, 0, 0.0891], ["Pd", "2a", 0, 0, 0.2682], ["Pd", "2b", 0.5, 0, 0.8225], ["Al", "4c", 0.1958, 0, 0.7247], ["Al", "4c", 0.3177, 0, 0.359]], "relaxed_in": "r²SCAN", "starting_structure": "a calculated one from the Open Quantum Materials Database"}, "ground_state": {"method": "r²SCAN", "program": "our DFT code", "energy_above_hull_meV_per_atom": 42, "magnetic_order": "none"}, "notes_on_the_results": {"notes": ["By Löwdin's projections, Al1's p orbital along the axis of Vzz holds 0.73 electrons, and the two across it 0.76 each on average; Al2's p orbital along the axis of Vzz holds 0.73 electrons, and the two across it 0.79 each on average. These counts move charge from anions to cations, so they compare only between sites with like neighbours, and to about 0.03 electron. In our tests an imbalance of under 0.2 electron followed the gradient poorly.", "The gradient at Pd1 and Pd2 is what is left of large parts that cancel. In our repeats of gradients over 0.3 × 10²¹ V/m² that passed our other checks, our DFT code's and VASP's sizes differed by over a quarter at 3 of 36 sites of Pd and 12 of 55 of Pt.", "At Ba, Ca, Pd1 and Pd2, a coarser mesh of k-points may change the gradient by up to a quarter, or by 0.04 × 10²¹ V/m² where it is small.", "Where the asymmetry is near 1, Vzz's sign and axis say little."]}, "run_times": {"this_property": ["Our DFT code, r²SCAN single point with electric field gradients, 2 runs (8 atoms): 14 s (1,120 k-points) and 24 s (2,240 k-points) on 16 vCPUs (AMD EPYC).", "Our DFT code, r²SCAN single point (8 atoms, 540 k-points): 37 s on 4 vCPUs (Intel Xeon).", "Together these used 13 vCPU-minutes."]}}